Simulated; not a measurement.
{"formula": "Zr6CuIn2", "space_group": "P-62m", "property": "Bader charges", "method": {"name": "r²SCAN, with Bader's analysis of the density", "program": "our DFT code", "known_error": "In our tests on over 100 crystals, our DFT code's and VASP's mean charges of an element differed by 0.01 e in the median, and by about 0.3 e at most, in perchlorates, where our DFT code's match a calculation with all the electrons."}, "notes": ["A Bader charge is not an oxidation state: in a salt it's usually smaller, and in an alloy it also counts how the atoms share the space.", "Our own script averages the atoms' charges, and gives any maximum of the density on a bond between two like atoms of a non-metal or metalloid to those atoms.", "Electrons between the atoms, as in an electride, count as an atom's unless the density has a maximum there."], "structure": {"cell": {"a": 8.087, "c": 3.476}, "sites": [["Zr", "3f", 0.3927, 0, 0], ["Zr", "3g", 0.7478, 0, 0.5], ["Cu", "1a", 0, 0, 0], ["In", "2d", "1/3", "2/3", 0.5]], "relaxed_in": "r²SCAN", "starting_structure": "a calculated one from the Alexandria database"}, "values": {"mean_charges_e": {"Zr": 0.85, "Cu": -1.96, "In": -1.58}, "mean_basin_volumes_Å3": {"Zr": 19.5, "Cu": 22.2, "In": 28.8}}, "ground_state": {"method": "r²SCAN", "program": "our DFT code", "energy_above_hull_meV_per_atom": 62, "magnetic_order": "none"}, "run_times": {"this_property": ["Our DFT code, r²SCAN single point with Bader charges (9 atoms, 504 k-points): 33 s on 4 vCPUs (AMD EPYC)."]}}